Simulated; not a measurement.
{"formula": "Ag2MgSiSe4", "space_group": "I-42m", "property": "lattice thermal conductivity", "of": {"temperature_K": 600}, "method": {"name": "the phonons' Boltzmann equation with three-phonon, four-phonon and isotope scattering, and wave-like tunnelling between branches, on forces from r²SCAN+rVV10", "program": "The DFT code, phono3py 4.13 and FourPhonon 1.3, with our own scripts for the force constants", "known_error": "In our tests near 300 K, some in PBEsol, crystals that were too anharmonic for this method or had imaginary modes came out at 0.3 to 4 times the measured value."}, "notes": ["The crystal is taken as perfectly ordered, and any mixing of its elements on one kind of site, as in a solid solution, would usually lower the conductivity, and greatly if their masses differ widely.", "Wavevectors q are in the reciprocal axes of the conventional cell.", "The remaining notes are on the crystal's structure and ground state.", "r²SCAN+rVV10 puts Cu's and Ag's filled d levels too high, so such a compound's gap is typically 0.6 to 1.1 eV too narrow, and can close."], "caution": "Some of these results are doubtful; see the notes after them.", "values": {"conductivity_W_per_m_K": null}, "structure": {"cell": {"a": 5.743, "c": 12.034}, "sites": [["Ag", "4d", 0, 0.5, 0.25], ["Mg", "2a", 0, 0, 0], ["Si", "2b", 0, 0, 0.5], ["Se", "8i", 0.2267, 0.2267, 0.3874]], "relaxed_in": "r²SCAN+rVV10", "starting_structure": "a calculated one, made by putting other elements into a structure from the Materials Project or the Crystallography Open Database and relaxing it with the learned potential PET-OMat"}, "ground_state": {"method": "r²SCAN+rVV10", "program": "dft", "energy_above_hull_meV_per_atom": 55, "magnetic_order": "none"}, "notes_on_the_results": {"notes": ["The conductivity isn't settled, since in displacements as large as thermal motion's at 600 K the cubic forces are 31.0% of the harmonic ones, and we trust force constants of the lattice at rest only up to 30%. The fitted force constants give no imaginary phonon.", "Its phonons' widths are on average 19.6% of their frequencies, counting none as over 100%, where we trust this perturbation theory only up to 8%. Without four-phonon scattering, whose calculated rates are unsure once they are so high, the mean width would be 11.3%. The solution itself came to 0.43 W/(m K), as a mean over directions. That and the figures below may be far off, and count as no values. In our tests, crystals that were too anharmonic mostly came out at 0.4 to 0.9 times their measured conductivities, but CuI at 4 times. The force constants were fitted to the forces in 140 randomly displaced supercells, with Born charges found by perturbation theory with r²SCAN.", "By direction, the solution came to 0.47 W/(m K) in the plane of a and b, and 0.34 along c.", "The heat capacity is 1.64 MJ/(m³ K). In displacements as large as classical thermal motion's, the cubic forces are 31% of the harmonic ones. The strongest bonds set that figure, which says little of a loosely held atom. Over all the modes, most of which carry little heat, the phonons' widths are on average 19.6% of their frequencies, and would be 11.3% without four-phonon scattering. Four-phonon collisions make 45% of the scattering of those that carry the heat.", "Half of the heat is carried by phonons below 65 cm⁻¹, and nine tenths below 180, in a spectrum that reaches 437 and whose widest gap runs from 286 to 388. Half is carried by free paths of over 1.3 nm, in modes that hold 3.0% of the heat capacity. Half is carried by phonons that are faster than 1.6 km/s, and half by those that live longer than 0.66 ps. These medians follow whichever modes still carry the heat, so more scattering can raise them.", "By frequency, in steps of 50 cm⁻¹ from zero, the shares of the heat are 43, 33, 11, 3, 0, 4, 0 and 1%, with 5% above 400. By branch, counted from the lowest at each wavevector, the first 6 carry 6, 20, 13, 1, 3 and 3%, and the other 18 together 53%.", "These are the 8 modes with the largest shares of the heat on this mesh of 1,210 wavevectors, each with its number of equivalent wavevectors, its frequency, speed and lifetime, and their joint share: branch 2 at q = (1/11, 0, 0), ×4, 9 cm⁻¹, 2.0 km/s, 19 ps, 5.1%; branch 3 at q = (0, 0, 1/5), ×2, 21 cm⁻¹, 3.8 km/s, 4.3 ps, 2.3%; branch 3 at q = (1/11, 0, 0), ×4, 19 cm⁻¹, 3.2 km/s, 2.7 ps, 1.9%; branch 2 at q = (2/11, 1/11, 1/5), ×16, 20 cm⁻¹, 1.7 km/s, 3.2 ps, 1.8%; branch 2 at q = (1/11, 1/11, 0), ×4, 16 cm⁻¹, 2.1 km/s, 5.9 ps, 1.5%; branch 3 at q = (1/11, 0, 1/5), ×8, 28 cm⁻¹, 2.9 km/s, 1.3 ps, 1.3%; branch 1 at q = (1/11, 0, 1/5), ×8, 10 cm⁻¹, 1.2 km/s, 6.4 ps, 1.1%; branch 2 at q = (2/11, 1/11, 0), ×8, 24 cm⁻¹, 1.9 km/s, 3.3 ps, 1.1%. The modes nearest Γ also stand for the longer waves that the mesh misses, so their shares, and those of the lowest frequencies, depend on the mesh. The four-phonon rates are sampled at random, so the lifetime and share of a mode that is scattered mostly that way can be far off.", "It would be 46% higher without four-phonon scattering, the same with one isotope of each element, and the same by relaxation times, which treat every collision as resisting the flow. Tunnelling between modes gives 58% of it, or 0.25 W/(m K), which is left out of the shares of the heat above. Our own correction for the longest sound waves, which phono3py's mesh samples poorly, gives 3% of the conductivity. In grains of 100 nm, whose walls scatter every phonon, it is 0.42 W/(m K), or 98% as much. Of the heat in those grains, tunnelling aside, half is carried below 67 cm⁻¹ and nine tenths below 188, and the lowest three branches carry 37%. With the bulk crystal's tunnelling, the conductivity within such a grain is 0.46 W/(m K) along a, 0.46 along b and 0.33 along c. Tunnelling isn't calculated again for the mean values without four-phonon scattering, with one isotope of each element and in grains, but is held at 0.25 W/(m K).", "By the fitted force constants, the lowest optical mode at Γ is 35 cm⁻¹, moving the atoms mostly perpendicular to c, with 47% of its kinetic energy on Se, 41% on Ag and 10% on Mg; and the lowest mode of the waves that double the cell, at the zone-boundary point q = (0, 0, 1), is 20 cm⁻¹, with 68% of its kinetic energy on Ag and 32% on Se. Under 40 cm⁻¹ the fit can be off by tens of cm⁻¹, and can hide a weak instability.", "At 600 K its phonons are strongly damped. Heat then also shifts their frequencies, which is left out, and can change the value by a third or more.", "A separate calculation of its harmonic spectrum, by frozen waves, found no imaginary mode at its own wavevectors."]}, "run_times": {"this_property": ["Drawing of randomly displaced supercells: 2 s on 4 vCPUs (AMD EPYC).", "r²SCAN+rVV10 single point, 116 runs: from 9 s (32 atoms, 2×2×2 k-mesh) to 27 s (40 atoms, 16 k-points) on 16 vCPUs, summing to 29 min.", "r²SCAN+rVV10 single point, 28 runs (24 atoms): from 15 s (9 k-points) to 37 s (12 k-points) on 4 vCPUs, summing to 10 min.", "r²SCAN DFPT permittivity and Born charges with their ground state (8 atoms, 147 k-points, further k-points of its own for the field's response): 32 s on 16 vCPUs (AMD EPYC).", "phono3py and FourPhonon, phonon Boltzmann transport with three-phonon scattering and randomly sampled four-phonon processes, after a fit of force constants to given forces (8 atoms, 1,210 three-phonon q-points): 2.6 min on 16 vCPUs (Intel Xeon).", "Together these used 9.1 vCPU-hours."]}}